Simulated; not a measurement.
{"formula": "Mg7FeSi4O16", "space_group": "P-1", "property": "relaxed structure and formation energy", "method": {"name": "r²SCAN+U (U = 2.5 eV on Fe)", "program": "dft", "known_error": "On oxides and halides with a U in our tests, it missed measured formation enthalpies by 0.03 eV per atom and volumes by 1% on average. Its competing phases and elements may have used any of our builds. Put on one zero, their energies agreed within 0.13 meV per atom in nine of ten, but about one magnetic run in fifty ended in another state."}, "notes": ["A learned potential took the relaxation's first steps, and DFT finished it. No distortion of lower symmetry was looked for, except any that an order of spins or orbitals brings, so the crystal may be unstable against one.", "The hull is built from a list of measured and predicted phases of these elements, in the same method. Most of those were relaxed by a learned potential and then loosely by DFT, which in a few left the potential's cell as it was.", "The energies of the metals with a U, and of O₂, F₂ and Cl₂, each have a shift that is fitted to measured formation enthalpies.", "A label such as Mg1 counts that element's sites, in the structure's order.", "The formation energy is relative to hcp Mg, Fe's fitted energy, diamond Si and O₂'s fitted energy.", "Our list of phases has no other structure of this formula, so none was compared.", "The relaxed crystal is itself among the listed phases, one from the Materials Project.", "In our tests on oxides, the gap in r²SCAN with a U missed measured ones by 0.5 eV on average, and was about as often too wide as too narrow.", "r²SCAN+U can choose the wrong magnetic order, or give one to a crystal that really has none."], "caution": "Some of these results are doubtful; see the notes after them.", "values": {"formation_energy_eV_per_atom": -3.042, "energy_above_hull_meV_per_atom": 1, "band_gap_eV": 3.37, "gap_is_direct": false, "least_direct_gap_eV": 3.39, "density_g_per_cm3": 3.38, "volume_Å3_per_atom": 10.41, "magnetic_order": "ferromagnetic", "kind_of_order_is_decided_in_this_method": false, "net_moment_μB_per_formula_unit": 4.0, "dimensions_of_bonding": 3, "is_polar": false, "nearest_neighbours_Å": {"Si–O": 1.62, "Mg–O": 2.04, "Fe–O": 2.12}, "neighbours": {"Mg1, Mg2 and Mg3": "6 O at 2.07 to 2.13 Å [MgO₆ octahedron, angles 75 to 105°]", "Mg4 and Mg5": "6 O at 2.04 to 2.22 Å [MgO₆ octahedron, angles 72 to 111°]", "Fe": "6 O (4 at 2.12 and 2 at 2.21 Å) [FeO₆ octahedron, angles 74 to 106°]", "Si1 and Si2": "4 O at 1.62 to 1.66 Å [SiO₄ tetrahedron, angles 102 to 116°]", "O1, O2 and O5": "1 Si at 1.62 to 1.66 Å, 2 Mg at 2.05 to 2.19 Å and 1 Fe at 2.12 to 2.21 Å", "O3, O4, O6, O7 and O8": "1 Si at 1.62 to 1.66 Å and 3 Mg at 2.04 to 2.22 Å"}, "shortest_distances_of_other_pairs_Å": {"Mg–Si": 2.69, "Fe–Si": 2.74, "Mg–Mg": 2.99, "Mg–Fe": 2.99, "Si–Si": 3.61}, "lowest_mixture_of_other_formulas": [{"formula": "Mg2SiO4", "space_group": "Pnma", "share_of_atoms": 0.875, "formation_energy_eV_per_atom": -3.164, "structure_is_from": "the Materials Project"}, {"formula": "Fe2SiO4", "space_group": "Pnma", "share_of_atoms": 0.125, "formation_energy_eV_per_atom": -2.203, "structure_is_from": "the Materials Project"}], "energy_above_that_mixture_meV_per_atom": 1}, "structure": {"cell": {"a": 4.771, "b": 5.98, "c": 10.219, "alpha": 89.87, "beta": 89.87, "gamma": 89.7}, "sites": [["Mg", "1a", 0, 0, 0], ["Mg", "1c", 0, 0.5, 0], ["Mg", "1f", 0.5, 0, 0.5], ["Mg", "2i", 0.0095, 0.7494, 0.2757], ["Mg", "2i", 0.493, 0.7506, 0.7784], ["Fe", "1h", 0.5, 0.5, 0.5], ["Si", "2i", 0.0721, 0.2463, 0.4035], ["Si", "2i", 0.4261, 0.2499, 0.9064], ["O", "2i", 0.2107, 0.2469, 0.5519], ["O", "2i", 0.2146, 0.4621, 0.3315], ["O", "2i", 0.2255, 0.029, 0.3367], ["O", "2i", 0.2348, 0.7502, 0.0909], ["O", "2i", 0.2676, 0.7542, 0.5954], ["O", "2i", 0.277, 0.0338, 0.8372], ["O", "2i", 0.2773, 0.249, 0.0531], ["O", "2i", 0.2779, 0.4679, 0.8376]], "relaxed_in": "r²SCAN+U (U = 2.5 eV on Fe)", "before_relaxation": {"source": "a calculated one from the Materials Project", "space_group": "P-1", "cell": {"a": 4.822, "b": 6.062, "c": 10.354, "alpha": 89.7, "beta": 89.92, "gamma": 89.78}, "sites": [["Mg", "1a", 0, 0, 0], ["Mg", "1c", 0, 0.5, 0], ["Mg", "1f", 0.5, 0, 0.5], ["Mg", "2i", 0.0113, 0.7549, 0.2761], ["Mg", "2i", 0.4904, 0.7489, 0.7782], ["Fe", "1h", 0.5, 0.5, 0.5], ["Si", "2i", 0.0737, 0.2488, 0.4055], ["Si", "2i", 0.4252, 0.2491, 0.9065], ["O", "2i", 0.2133, 0.2451, 0.5535], ["O", "2i", 0.214, 0.4665, 0.3342], ["O", "2i", 0.2291, 0.0344, 0.3371], ["O", "2i", 0.2354, 0.7512, 0.0918], ["O", "2i", 0.2654, 0.7535, 0.594], ["O", "2i", 0.2762, 0.0328, 0.8381], ["O", "2i", 0.2774, 0.2492, 0.0531], ["O", "2i", 0.2771, 0.4662, 0.8373]]}}, "notes_on_the_results": {"notes": ["Another state ties with parallel spins, which are shown by convention.", "The lowest orders that were compared lie within 1 meV per magnetic atom of each other, so in this method the crystal would order only below about 10 K, if at all, unless other pairs of spins couple more strongly.", "Through its 6 O, each Mg shares edges with 1 to 4 Mg, 0 to 2 Fe and 1 to 2 Si, and corners with 4 to 8 Mg (Mg–O–Mg 117 to 130°), 0 to 2 Fe and 2 to 4 Si. Through its 6 O, Fe shares edges with 4 Mg and 2 Si, and corners with 4 Mg and 2 Si. Through its 4 O, Si1 shares edges with 2 Mg and 1 Fe, and corners with 5 Mg and 1 Fe. Through its 4 O, Si2 shares edges with 3 Mg, and corners with 6 Mg.", "The magnetic order is undecided, since the lowest states are too close to rank with confidence.", "The gap depends on the order: in r²SCAN+U and on the same k-points, another state, with opposed spins and no net moment, has a gap that is 0.10 eV wider.", "Occupations of the d shells' natural orbitals, out of 1 for each spin, with U = 2.5 eV on Fe: Fe, majority 1.00 × 4, 0.99 and minority 0.98, 0.12, 0.10, 0.03 × 2.", "The electrons with a U may settle in several states, and this is the lowest that a search found in this cell.", "The band gap is indirect, from the zone-boundary point k = (0, 0.5, 0) to Γ. Both edges of the gap belong to the minority spin. The least direct gap within one spin lies at Γ. Here k is in the reciprocal axes of the conventional cell."]}, "run_times": {"relaxation_and_ground_state": ["The learned potential PET-OMat, first guess at the structure, which DFT may not use (28 atoms): 14 s on 4 vCPUs (AMD EPYC).", "r²SCAN+U single point, 17 runs (spin-polarised): from 12 s (28 atoms, 32 k-points) to 64 s (56 atoms, 64 k-points) on 16 vCPUs, summing to 6.4 min.", "r²SCAN+U single point, 3 runs (28 atoms, light settings): from 12 s (32 k-points) to 21 s (16 k-points, spin-polarised) on 4 vCPUs (AMD EPYC), summing to 48 s.", "r²SCAN+U search for the lowest filling of the orbitals, 2 runs (28 atoms, 12 k-points, spin-polarised, light settings): 28 to 36 s each on 4 vCPUs (AMD EPYC).", "r²SCAN+U relaxation (28 atoms, 32 k-points, spin-polarised, 5 steps): 28 s on 16 vCPUs (AMD EPYC).", "r²SCAN+U single point with band energies, 2 runs (28 atoms, 128 k-points, spin-polarised): 40 s (bands at 29 k-points) and 52 s (bands at 139 k-points) on 16 vCPUs (AMD EPYC).", "Together these used 2.4 vCPU-hours."]}}